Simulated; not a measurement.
{"material": "amorphous Ga₀.₈Ba₀.₂O₁.₄ on InAs", "family": "amorphous insulators on silicon, germanium and other cubic channels", "design": {"channel": "InAs", "host": "Ga", "guest": "Ba", "share": 0.2, "nitrogen": 0}, "what": "one periodic stack of amorphous Ga₀.₈Ba₀.₂O₁.₄ and InAs(001), with two interfaces", "formula": "Ba14Ga56In48As40O110", "method": "A stack is periodic, with two abrupt interfaces on InAs(001), and has no native oxide, interlayer, hydrogen or fixed charge. Both of the channel's faces end in In. The insulator has just enough extra anions to take the electrons of the faces' cut bonds. The insulator was melted and quenched between the faces by the learned potential PET-MAD, with every mass set to 25 u, under restraints that keep the channel whole, its back bonds free of anions, the anions apart and the film unpolarised. Then r²SCAN relaxed it for up to about eight steps at one k-point, with the channel's inner planes held, and lined up the two sides by the potentials at their atoms. The insulator's edges are medians over 6 cells of the glass alone, which PET-MAD quenched and r²SCAN relaxed. They are from PBE0 with 1/ε∞ of exact exchange, in one snapshot of PET-MAD's zero-point and 300 K vibrations. The channel's edges are HSE06's at r²SCAN's lattice, with the valence edge raised as spin–orbit coupling raises r²SCAN's. The code is our DFT code, but for the channel's lattice and spin–orbit shift and the glass's ε∞, which are VASP's.", "check_against_measurements": {"summary": "This method failed its check, against internal photoemission from one group on 12 channels and photoemission from seven groups on silicon. Between channels, a change in the insulator's conduction edge over the channel's valence edge was 0.68 eV off (root mean square), where 0.5 was allowed and predicting no change gives 0.70. A change of insulator was 0.69 eV off for electrons, against 0.64, and 0.87 for holes, against 0.92. Without silica, both were about twice as far off as predicting no change. Against internal photoemission, the conduction edges of insulators other than silica lay 0.5 eV too low on silicon, on average, and 0.5 eV too high on germanium. Barriers for holes were 0.7 eV too high on average, and Al₂O₃'s and HfO₂'s on silicon 0.9 to 2.3 eV too high. Nine of the alloy channels weren't compared, SiGe among them. The channel's gap, which the barrier for electrons subtracts, is unchecked, as are the density, the permittivity and the bonds.", "properties": {}}, "caveats": ["The potential feels no long-range field, and it sets where the ions near the interface end up, and so the interface's dipole. Melting eight pairs again in r²SCAN moved their mean barriers by up to 0.7 eV, and the standard errors leave that out.", "A stack has a gap if r²SCAN gives it over 0.3 eV at its one k-point. The others are averaged in, and the mean is unsound if they are the majority.", "By our own rule, a cell is partly crystallised if its cations' strongest Bragg peak is over half a perfect crystal's. Glassy ones have 0.15 to 0.4 of it, and some lie between.", "The hybrid's gaps of these glasses can miss those of real films by about 2 eV either way. Silica's is 9.9 eV against a measured 8.9 (Afanas'ev and Stesmans, 2000)."], "this_stack": {"electron_barrier_ev": 2.366, "hole_barrier_ev": 2.681, "r2scan_gap_at_one_k_point_ev": 0.78}, "mean_of_all_stacks": {"electron_barrier_ev": 1.84, "hole_barrier_ev": 3.207, "percent_with_a_gap": 100.0}, "partly_crystallised": false, "strongest_bragg_peak_of_the_cations": 0.155, "mean_atom_of_the_channel_faces": {"bonds_to_insulator_anions": 2.188, "bonds_to_insulator_cations": 0.25, "bonds_along_the_face": 0.0, "share_with_under_four_bonds": 0.0}, "largest_force_left_ev_angstrom": 0.087, "quench_ps": 13.8, "structure_from_learned_potential": {"lattice_angstrom": [[12.219, 0.0, 0.0], [0.0, 12.219, 0.0], [0.0, 0.0, 36.056]], "sites_fractional": [["In", 0.9729, 0.9825, 0.4218], ["In", 0.2797, 0.2719, 0.426], ["In", 0.0148, 0.4809, 0.4142], ["In", 0.2809, 0.7561, 0.4248], ["In", 0.4927, 0.9772, 0.4249], ["In", 0.7533, 0.2825, 0.4326], ["In", 0.5477, 0.5602, 0.4341], ["In", 0.771, 0.758, 0.4223], ["As", 0.144, 0.3618, 0.3756], ["As", 0.3848, 0.1272, 0.3848], ["As", 0.1294, 0.8732, 0.3857], ["As", 0.3937, 0.6257, 0.3829], ["As", 0.6212, 0.3919, 0.3881], ["As", 0.8678, 0.1363, 0.3839], ["As", 0.6339, 0.8765, 0.3816], ["As", 0.8905, 0.6274, 0.3805], ["In", 0.9981, 0.2454, 0.3384], ["In", 0.2522, 0.005, 0.3416], ["In", 0.008, 0.7563, 0.3387], ["In", 0.259, 0.5061, 0.3386], ["In", 0.5044, 0.2568, 0.3415], ["In", 0.7542, 0.0075, 0.3393], ["In", 0.5054, 0.7549, 0.3384], ["In", 0.7525, 0.5011, 0.341], ["As", 0.125, 0.125, 0.2965], ["As", 0.375, 0.375, 0.2965], ["As", 0.125, 0.625, 0.2965], ["As", 0.375, 0.875, 0.2965], ["As", 0.625, 0.125, 0.2965], ["As", 0.875, 0.375, 0.2965], ["As", 0.625, 0.625, 0.2965], ["As", 0.875, 0.875, 0.2965], ["In", 0.0, 0.0, 0.2542], ["In", 0.25, 0.25, 0.2542], ["In", 0.0, 0.5, 0.2542], ["In", 0.25, 0.75, 0.2542], ["In", 0.5, 0.0, 0.2542], ["In", 0.75, 0.25, 0.2542], ["In", 0.5, 0.5, 0.2542], ["In", 0.75, 0.75, 0.2542], ["As", 0.125, 0.375, 0.2118], ["As", 0.375, 0.125, 0.2118], ["As", 0.125, 0.875, 0.2118], ["As", 0.375, 0.625, 0.2118], ["As", 0.625, 0.375, 0.2118], ["As", 0.875, 0.125, 0.2118], ["As", 0.625, 0.875, 0.2118], ["As", 0.875, 0.625, 0.2118], ["In", 0.0, 0.25, 0.1694], ["In", 0.25, 0.0, 0.1694], ["In", 0.0, 0.75, 0.1694], ["In", 0.25, 0.5, 0.1694], ["In", 0.5, 0.25, 0.1694], ["In", 0.75, 0.0, 0.1694], ["In", 0.5, 0.75, 0.1694], ["In", 0.75, 0.5, 0.1694], ["As", 0.125, 0.125, 0.1271], ["As", 0.375, 0.375, 0.1271], ["As", 0.125, 0.625, 0.1271], ["As", 0.375, 0.875, 0.1271], ["As", 0.625, 0.125, 0.1271], ["As", 0.875, 0.375, 0.1271], ["As", 0.625, 0.625, 0.1271], ["As", 0.875, 0.875, 0.1271], ["In", 0.0064, 0.9952, 0.085], ["In", 0.2472, 0.2579, 0.0828], ["In", 0.0042, 0.498, 0.0855], ["In", 0.26, 0.7425, 0.0833], ["In", 0.4939, 0.0051, 0.086], ["In", 0.7506, 0.2511, 0.087], ["In", 0.5035, 0.4944, 0.0842], ["In", 0.7531, 0.7469, 0.0887], ["As", 0.1207, 0.3834, 0.0386], ["As", 0.3903, 0.1413, 0.0411], ["As", 0.1299, 0.8702, 0.0398], ["As", 0.4014, 0.6313, 0.0412], ["As", 0.6353, 0.3701, 0.0408], ["As", 0.891, 0.1419, 0.0479], ["As", 0.628, 0.8742, 0.0503], ["As", 0.8901, 0.6422, 0.0471], ["In", 0.9921, 0.2561, 0.9942], ["In", 0.2394, 0.0292, 0.0084], ["In", 0.9729, 0.7829, 0.9966], ["In", 0.2471, 0.53, 0.0047], ["In", 0.5451, 0.2259, 0.994], ["In", 0.7591, 0.0067, 0.0175], ["In", 0.5539, 0.7499, 0.9976], ["In", 0.7714, 0.5075, 0.0093], ["O", 0.7232, 0.3638, 0.4846], ["O", 0.4918, 0.4549, 0.8093], ["Ga", 0.817, 0.7839, 0.706], ["O", 0.6511, 0.2586, 0.6594], ["Ba", 0.2096, 0.3031, 0.6789], ["Ga", 0.9016, 0.0317, 0.9446], ["Ga", 0.1536, 0.1502, 0.6011], ["O", 0.446, 0.8097, 0.5209], ["Ga", 0.2186, 0.3787, 0.9247], ["O", 0.8854, 0.8571, 0.4512], ["O", 0.6602, 0.0654, 0.719], ["Ga", 0.7686, 0.124, 0.5693], ["O", 0.8507, 0.9322, 0.7098], ["Ga", 0.5165, 0.7965, 0.5654], ["O", 0.2958, 0.189, 0.8376], ["O", 0.1558, 0.0564, 0.8629], ["Ba", 0.5806, 0.0019, 0.7928], ["Ga", 0.5947, 0.4203, 0.8422], ["Ga", 0.5356, 0.7448, 0.7236], ["Ga", 0.5465, 0.3744, 0.6941], ["O", 0.2729, 0.1411, 0.6339], ["Ga", 0.5466, 0.6347, 0.8945], ["O", 0.4826, 0.564, 0.4868], ["O", 0.0834, 0.1579, 0.7289], ["Ba", 0.8382, 0.2157, 0.882], ["Ga", 0.8581, 0.9857, 0.8119], ["Ga", 0.6459, 0.9846, 0.9403], ["O", 0.6417, 0.1353, 0.5403], ["O", 0.0303, 0.2023, 0.627], ["O", 0.845, 0.1851, 0.7146], ["O", 0.6689, 0.5144, 0.7602], ["Ba", 0.6523, 0.6551, 0.6288], ["Ga", 0.1504, 0.0947, 0.936], ["Ga", 0.7526, 0.5286, 0.8827], ["O", 0.8822, 0.9268, 0.9827], ["O", 0.6828, 0.7056, 0.7139], ["Ga", 0.1965, 0.6835, 0.5657], ["Ba", 0.7108, 0.6954, 0.8008], ["Ga", 0.0384, 0.4616, 0.8692], ["O", 0.6656, 0.8369, 0.9562], ["Ga", 0.3853, 0.5663, 0.6836], ["Ga", 0.9552, 0.5213, 0.9421], ["O", 0.1219, 0.1353, 0.985], ["O", 0.4989, 0.2137, 0.6039], ["O", 0.7432, 0.9368, 0.5057], ["O", 0.2388, 0.6709, 0.6161], ["O", 0.5038, 0.6775, 0.7686], ["O", 0.4366, 0.7684, 0.6079], ["O", 0.9777, 0.9643, 0.7791], ["O", 0.5411, 0.6338, 0.5644], ["O", 0.3895, 0.9487, 0.8378], ["Ga", 0.1652, 0.2164, 0.861], ["Ga", 0.9455, 0.6999, 0.6263], ["O", 0.8909, 0.3934, 0.4383], ["O", 0.7077, 0.664, 0.9007], ["O", 0.6192, 0.8895, 0.6573], ["O", 0.3421, 0.3947, 0.8957], ["Ga", 0.6691, 0.0615, 0.4936], ["O", 0.9028, 0.4335, 0.979], ["O", 0.0976, 0.7313, 0.7814], ["O", 0.1885, 0.2283, 0.9138], ["O", 0.4003, 0.3901, 0.5692], ["Ga", 0.406, 0.6236, 0.5942], ["Ga", 0.6345, 0.9428, 0.61], ["O", 0.215, 0.6544, 0.9673], ["Ba", 0.292, 0.8036, 0.7583], ["Ga", 0.4723, 0.3789, 0.6138], ["O", 0.7517, 0.0361, 0.6097], ["O", 0.5079, 0.7341, 0.8611], ["O", 0.2205, 0.4025, 0.5214], ["O", 0.0297, 0.8169, 0.6139], ["Ga", 0.8925, 0.9339, 0.4992], ["O", 0.3244, 0.6174, 0.5499], ["O", 0.8901, 0.4816, 0.8965], ["O", 0.0963, 0.5729, 0.56], ["O", 0.3476, 0.408, 0.451], ["O", 0.5215, 0.8916, 0.7343], ["O", 0.052, 0.3149, 0.8587], ["O", 0.3879, 0.1616, 0.5349], ["O", 0.1824, 0.2577, 0.5671], ["Ga", 0.5165, 0.5254, 0.7659], ["O", 0.677, 0.6303, 0.9814], ["O", 0.0899, 0.4665, 0.9201], ["Ga", 0.4222, 0.1647, 0.644], ["Ga", 0.1469, 0.4193, 0.5706], ["Ga", 0.7191, 0.3434, 0.6254], ["O", 0.5141, 0.3173, 0.9472], ["O", 0.4312, 0.5287, 0.6342], ["Ga", 0.2717, 0.0401, 0.8271], ["Ga", 0.4018, 0.671, 0.5083], ["O", 0.4333, 0.3174, 0.6624], ["O", 0.7781, 0.1488, 0.4709], ["Ga", 0.3167, 0.2887, 0.545], ["O", 0.6423, 0.4827, 0.6769], ["Ba", 0.7519, 0.726, 0.5236], ["O", 0.1922, 0.826, 0.5525], ["Ga", 0.695, 0.2051, 0.7024], ["Ga", 0.9376, 0.4714, 0.6731], ["O", 0.987, 0.0396, 0.4777], ["Ga", 0.5602, 0.9758, 0.6926], ["O", 0.0252, 0.3756, 0.6991], ["Ga", 0.3737, 0.804, 0.8562], ["O", 0.4435, 0.0542, 0.676], ["Ga", 0.809, 0.047, 0.737], ["O", 0.9203, 0.0403, 0.8539], ["Ba", 0.0252, 0.534, 0.7588], ["O", 0.6588, 0.8235, 0.5796], ["Ga", 0.9384, 0.2996, 0.6053], ["Ga", 0.392, 0.9264, 0.9345], ["O", 0.9933, 0.3985, 0.5725], ["O", 0.7442, 0.8918, 0.8123], ["O", 0.9688, 0.2991, 0.5016], ["Ga", 0.1185, 0.7182, 0.8326], ["Ga", 0.3341, 0.7066, 0.9443], ["O", 0.8693, 0.5344, 0.5173], ["O", 0.0369, 0.9991, 0.9222], ["O", 0.6748, 0.6595, 0.4547], ["Ga", 0.9109, 0.1597, 0.4971], ["Ga", 0.9758, 0.2638, 0.731], ["O", 0.9488, 0.8513, 0.5365], ["Ga", 0.2577, 0.502, 0.4744], ["O", 0.0619, 0.5726, 0.838], ["O", 0.5094, 0.0074, 0.9203], ["O", 0.0444, 0.8181, 0.86], ["O", 0.1188, 0.0083, 0.5913], ["Ba", 0.5835, 0.4344, 0.5304], ["O", 0.89, 0.0965, 0.5422], ["Ga", 0.4308, 0.4389, 0.9349], ["Ga", 0.1131, 0.3288, 0.4886], ["Ba", 0.7529, 0.3243, 0.7837], ["O", 0.8606, 0.3921, 0.6391], ["Ga", 0.506, 0.1209, 0.5636], ["O", 0.2254, 0.0042, 0.7812], ["Ga", 0.8628, 0.4142, 0.4882], ["Ga", 0.1036, 0.0285, 0.7523], ["O", 0.6102, 0.2936, 0.7317], ["O", 0.4158, 0.8162, 0.9709], ["O", 0.8925, 0.7373, 0.7476], ["O", 0.5011, 0.9838, 0.5855], ["Ga", 0.716, 0.5492, 0.7141], ["O", 0.9496, 0.3409, 0.7725], ["O", 0.866, 0.6291, 0.59], ["O", 0.3611, 0.8882, 0.4459], ["O", 0.0217, 0.585, 0.6517], ["O", 0.238, 0.5392, 0.6884], ["O", 0.3032, 0.4161, 0.9662], ["O", 0.2688, 0.7357, 0.8297], ["O", 0.3284, 0.8136, 0.9063], ["O", 0.7861, 0.0963, 0.7845], ["O", 0.2781, 0.0163, 0.9502], ["Ga", 0.947, 0.5408, 0.56], ["O", 0.4475, 0.5994, 0.9336], ["Ba", 0.4591, 0.2064, 0.8844], ["O", 0.1091, 0.4672, 0.4644], ["O", 0.593, 0.4878, 0.8905], ["O", 0.8419, 0.7537, 0.6579], ["Ba", 0.9359, 0.9927, 0.6451], ["Ga", 0.1726, 0.5618, 0.6427], ["O", 0.5345, 0.0485, 0.4741], ["Ba", 0.3131, 0.9775, 0.5063], ["O", 0.4528, 0.4764, 0.7207], ["O", 0.7341, 0.4961, 0.8346], ["O", 0.1872, 0.4294, 0.6194], ["O", 0.6397, 0.0818, 0.9827], ["Ga", 0.0599, 0.8842, 0.5681], ["Ga", 0.0088, 0.8283, 0.7557], ["O", 0.6157, 0.4235, 0.6027], ["O", 0.7717, 0.0302, 0.9183], ["O", 0.1084, 0.8991, 0.7244], ["Ga", 0.7539, 0.715, 0.9467], ["Ba", 0.2949, 0.8964, 0.6306], ["O", 0.7981, 0.2608, 0.5899], ["O", 0.4211, 0.7086, 0.6937], ["O", 0.905, 0.6722, 0.9532], ["O", 0.1907, 0.2152, 0.4713], ["O", 0.9156, 0.1829, 0.9498], ["O", 0.6369, 0.2787, 0.8507], ["Ga", 0.0383, 0.9603, 0.87], ["O", 0.8619, 0.5333, 0.7109], ["O", 0.2757, 0.654, 0.4754]]}, "structure_after_r2scan": {"lattice_angstrom": [[12.219, 0.0, 0.0], [0.0, 12.219, 0.0], [0.0, 0.0, 36.056]], "sites_fractional": [["In", 0.9688, 0.978, 0.4218], ["In", 0.2611, 0.2585, 0.4245], ["In", 0.9954, 0.4713, 0.4123], ["In", 0.2693, 0.7373, 0.4226], ["In", 0.473, 0.9651, 0.4233], ["In", 0.7357, 0.2648, 0.4294], ["In", 0.5453, 0.5436, 0.4326], ["In", 0.7599, 0.7528, 0.4193], ["As", 0.1356, 0.3613, 0.3743], ["As", 0.3762, 0.1221, 0.3836], ["As", 0.1237, 0.8671, 0.3854], ["As", 0.392, 0.6145, 0.3817], ["As", 0.6129, 0.3823, 0.3849], ["As", 0.8652, 0.1304, 0.3835], ["As", 0.6241, 0.8755, 0.3807], ["As", 0.882, 0.6233, 0.3785], ["In", 0.9939, 0.2417, 0.3382], ["In", 0.2465, 0.999, 0.3414], ["In", 0.0034, 0.7526, 0.3385], ["In", 0.2546, 0.5024, 0.3385], ["In", 0.4975, 0.2504, 0.3406], ["In", 0.7502, 0.0033, 0.3395], ["In", 0.5002, 0.7498, 0.3386], ["In", 0.7467, 0.4955, 0.3405], ["As", 0.125, 0.125, 0.2965], ["As", 0.375, 0.375, 0.2965], ["As", 0.125, 0.625, 0.2965], ["As", 0.375, 0.875, 0.2965], ["As", 0.625, 0.125, 0.2965], ["As", 0.875, 0.375, 0.2965], ["As", 0.625, 0.625, 0.2965], ["As", 0.875, 0.875, 0.2965], ["In", 0.0, 0.0, 0.2542], ["In", 0.25, 0.25, 0.2542], ["In", 0.0, 0.5, 0.2542], ["In", 0.25, 0.75, 0.2542], ["In", 0.5, 0.0, 0.2542], ["In", 0.75, 0.25, 0.2542], ["In", 0.5, 0.5, 0.2542], ["In", 0.75, 0.75, 0.2542], ["As", 0.125, 0.375, 0.2118], ["As", 0.375, 0.125, 0.2118], ["As", 0.125, 0.875, 0.2118], ["As", 0.375, 0.625, 0.2118], ["As", 0.625, 0.375, 0.2118], ["As", 0.875, 0.125, 0.2118], ["As", 0.625, 0.875, 0.2118], ["As", 0.875, 0.625, 0.2118], ["In", 0.0, 0.25, 0.1694], ["In", 0.25, 0.0, 0.1694], ["In", 0.0, 0.75, 0.1694], ["In", 0.25, 0.5, 0.1694], ["In", 0.5, 0.25, 0.1694], ["In", 0.75, 0.0, 0.1694], ["In", 0.5, 0.75, 0.1694], ["In", 0.75, 0.5, 0.1694], ["As", 0.125, 0.125, 0.1271], ["As", 0.375, 0.375, 0.1271], ["As", 0.125, 0.625, 0.1271], ["As", 0.375, 0.875, 0.1271], ["As", 0.625, 0.125, 0.1271], ["As", 0.875, 0.375, 0.1271], ["As", 0.625, 0.625, 0.1271], ["As", 0.875, 0.875, 0.1271], ["In", 0.0037, 0.9959, 0.0842], ["In", 0.244, 0.259, 0.0825], ["In", 0.0027, 0.4986, 0.085], ["In", 0.2549, 0.7461, 0.0823], ["In", 0.4915, 0.006, 0.0855], ["In", 0.747, 0.2535, 0.0865], ["In", 0.5001, 0.4965, 0.084], ["In", 0.7503, 0.7494, 0.0877], ["As", 0.1075, 0.3737, 0.0374], ["As", 0.3795, 0.1362, 0.0396], ["As", 0.1181, 0.8666, 0.0371], ["As", 0.3875, 0.6241, 0.0397], ["As", 0.6219, 0.3631, 0.0399], ["As", 0.8784, 0.135, 0.0466], ["As", 0.6147, 0.8659, 0.0485], ["As", 0.8813, 0.6361, 0.0451], ["In", 0.9694, 0.2495, 0.992], ["In", 0.2241, 0.0294, 0.0061], ["In", 0.9581, 0.774, 0.9937], ["In", 0.2314, 0.5191, 0.0034], ["In", 0.5295, 0.2193, 0.9921], ["In", 0.7434, 0.0006, 0.0163], ["In", 0.534, 0.7392, 0.9964], ["In", 0.7565, 0.5007, 0.0091], ["O", 0.6935, 0.3523, 0.4789], ["O", 0.46, 0.4276, 0.8072], ["Ga", 0.7776, 0.7548, 0.7041], ["O", 0.6099, 0.2318, 0.6584], ["Ba", 0.1708, 0.2753, 0.6793], ["Ga", 0.8795, 0.022, 0.9433], ["Ga", 0.1153, 0.1219, 0.5995], ["O", 0.4222, 0.7797, 0.5169], ["Ga", 0.1975, 0.3682, 0.9222], ["O", 0.8788, 0.8471, 0.4464], ["O", 0.6198, 0.0365, 0.7167], ["Ga", 0.7331, 0.1016, 0.5695], ["O", 0.8079, 0.904, 0.7077], ["Ga", 0.4829, 0.7626, 0.5627], ["O", 0.2647, 0.1725, 0.8335], ["O", 0.1175, 0.0449, 0.8568], ["Ba", 0.5393, 0.9784, 0.7902], ["Ga", 0.5542, 0.4011, 0.844], ["Ga", 0.4949, 0.7175, 0.7208], ["Ga", 0.5089, 0.3452, 0.692], ["O", 0.2339, 0.1171, 0.6323], ["Ga", 0.5155, 0.6259, 0.8939], ["O", 0.4813, 0.5476, 0.4848], ["O", 0.0399, 0.135, 0.7281], ["Ba", 0.8051, 0.2011, 0.8809], ["Ga", 0.8168, 0.9648, 0.8106], ["Ga", 0.6241, 0.9721, 0.9396], ["O", 0.6099, 0.1119, 0.5387], ["O", 0.9901, 0.17, 0.6245], ["O", 0.805, 0.1562, 0.7117], ["O", 0.6339, 0.4906, 0.7583], ["Ba", 0.6155, 0.6276, 0.6268], ["Ga", 0.1257, 0.0866, 0.9342], ["Ga", 0.7204, 0.5109, 0.8828], ["O", 0.8641, 0.9172, 0.9809], ["O", 0.6408, 0.6779, 0.709], ["Ga", 0.1628, 0.6494, 0.5605], ["Ba", 0.6614, 0.674, 0.8017], ["Ga", 0.0075, 0.4446, 0.8683], ["O", 0.6419, 0.823, 0.9534], ["Ga", 0.3485, 0.5383, 0.6813], ["Ga", 0.9317, 0.5101, 0.9403], ["O", 0.1032, 0.1319, 0.9824], ["O", 0.46, 0.1889, 0.6017], ["O", 0.7197, 0.9137, 0.499], ["O", 0.2072, 0.6318, 0.6107], ["O", 0.4641, 0.6503, 0.7658], ["O", 0.3958, 0.7406, 0.6033], ["O", 0.9341, 0.9421, 0.7767], ["O", 0.5024, 0.602, 0.5625], ["O", 0.3525, 0.9306, 0.8345], ["Ga", 0.1352, 0.2027, 0.8577], ["Ga", 0.9105, 0.6738, 0.6247], ["O", 0.8655, 0.387, 0.434], ["O", 0.6758, 0.6471, 0.8994], ["O", 0.5757, 0.8615, 0.6541], ["O", 0.32, 0.3817, 0.8924], ["Ga", 0.6441, 0.0413, 0.4922], ["O", 0.8844, 0.4211, 0.9775], ["O", 0.0574, 0.7104, 0.7806], ["O", 0.1642, 0.2176, 0.9099], ["O", 0.361, 0.3657, 0.5681], ["Ga", 0.365, 0.5933, 0.5915], ["Ga", 0.5941, 0.9159, 0.6071], ["O", 0.1883, 0.6451, 0.9672], ["Ba", 0.2518, 0.7809, 0.7575], ["Ga", 0.4362, 0.3538, 0.6122], ["O", 0.7141, 0.0055, 0.6074], ["O", 0.4742, 0.716, 0.8574], ["O", 0.1853, 0.3719, 0.5188], ["O", 0.9955, 0.7893, 0.6111], ["Ga", 0.8699, 0.9133, 0.4954], ["O", 0.2917, 0.585, 0.5442], ["O", 0.8596, 0.4662, 0.8957], ["O", 0.0614, 0.5394, 0.5563], ["O", 0.3257, 0.3886, 0.4533], ["O", 0.4803, 0.8639, 0.7317], ["O", 0.0221, 0.301, 0.8545], ["O", 0.3568, 0.1402, 0.5312], ["O", 0.1444, 0.2265, 0.5642], ["Ga", 0.4807, 0.4986, 0.7639], ["O", 0.658, 0.6175, 0.98], ["O", 0.0649, 0.4525, 0.9177], ["Ga", 0.3829, 0.1403, 0.6419], ["Ga", 0.1057, 0.3853, 0.5683], ["Ga", 0.6813, 0.3231, 0.6267], ["O", 0.4919, 0.3043, 0.9447], ["O", 0.3971, 0.5021, 0.6324], ["Ga", 0.2362, 0.0243, 0.8231], ["Ga", 0.382, 0.639, 0.5057], ["O", 0.3938, 0.2914, 0.6605], ["O", 0.75, 0.1317, 0.4688], ["Ga", 0.2807, 0.2619, 0.5444], ["O", 0.6103, 0.4499, 0.6746], ["Ba", 0.7229, 0.704, 0.5213], ["O", 0.1585, 0.7924, 0.5485], ["Ga", 0.6547, 0.1769, 0.7013], ["Ga", 0.9038, 0.4486, 0.6718], ["O", 0.9624, 0.0268, 0.4781], ["Ga", 0.5204, 0.9479, 0.6901], ["O", 0.9859, 0.3511, 0.6986], ["Ga", 0.3388, 0.7878, 0.8548], ["O", 0.4048, 0.0264, 0.6726], ["Ga", 0.7692, 0.0191, 0.7352], ["O", 0.8827, 0.0233, 0.8513], ["Ba", 0.9732, 0.5114, 0.7606], ["O", 0.6227, 0.7963, 0.577], ["Ga", 0.8994, 0.2726, 0.6051], ["Ga", 0.3686, 0.9148, 0.9334], ["O", 0.9516, 0.368, 0.5702], ["O", 0.704, 0.8688, 0.81], ["O", 0.9357, 0.2824, 0.4969], ["Ga", 0.0817, 0.7013, 0.8318], ["Ga", 0.3077, 0.6983, 0.9448], ["O", 0.8394, 0.5165, 0.5149], ["O", 0.0132, 0.991, 0.9194], ["O", 0.6677, 0.6491, 0.4503], ["Ga", 0.8792, 0.1424, 0.4973], ["Ga", 0.9308, 0.2392, 0.7296], ["O", 0.9202, 0.8287, 0.5329], ["Ga", 0.2283, 0.479, 0.475], ["O", 0.026, 0.5566, 0.8372], ["O", 0.4882, 0.9916, 0.9185], ["O", 0.0102, 0.8055, 0.8584], ["O", 0.0937, 0.9788, 0.5875], ["Ba", 0.5482, 0.3972, 0.5278], ["O", 0.8547, 0.0799, 0.5419], ["Ga", 0.4131, 0.428, 0.9307], ["Ga", 0.0804, 0.3074, 0.4841], ["Ba", 0.7014, 0.2968, 0.7842], ["O", 0.8251, 0.3687, 0.6384], ["Ga", 0.472, 0.0982, 0.5613], ["O", 0.1885, 0.9848, 0.7776], ["Ga", 0.8335, 0.401, 0.4842], ["Ga", 0.0616, 0.0044, 0.7506], ["O", 0.5682, 0.2643, 0.7305], ["O", 0.3928, 0.8071, 0.9699], ["O", 0.8499, 0.7124, 0.7468], ["O", 0.4631, 0.9598, 0.582], ["Ga", 0.679, 0.5231, 0.712], ["O", 0.8962, 0.3175, 0.77], ["O", 0.8306, 0.6033, 0.5882], ["O", 0.3416, 0.8749, 0.4425], ["O", 0.9881, 0.5585, 0.6486], ["O", 0.2026, 0.5074, 0.6848], ["O", 0.2831, 0.4096, 0.9624], ["O", 0.232, 0.7197, 0.8289], ["O", 0.3024, 0.8022, 0.9054], ["O", 0.7426, 0.0718, 0.7821], ["O", 0.2578, 0.0119, 0.9469], ["Ga", 0.9111, 0.5128, 0.5589], ["O", 0.4191, 0.5921, 0.9327], ["Ba", 0.4215, 0.1839, 0.8852], ["O", 0.0819, 0.4506, 0.4628], ["O", 0.5509, 0.4741, 0.8909], ["O", 0.8077, 0.7328, 0.6555], ["Ba", 0.8955, 0.9613, 0.6433], ["Ga", 0.1374, 0.5288, 0.6393], ["O", 0.5089, 0.03, 0.4733], ["Ba", 0.2937, 0.9448, 0.5066], ["O", 0.419, 0.451, 0.7183], ["O", 0.6949, 0.4742, 0.8355], ["O", 0.143, 0.3939, 0.6174], ["O", 0.6225, 0.0727, 0.9806], ["Ga", 0.0302, 0.8554, 0.5657], ["Ga", 0.9658, 0.8044, 0.7547], ["O", 0.5793, 0.3965, 0.6005], ["O", 0.7496, 0.0167, 0.9168], ["O", 0.0651, 0.8744, 0.7228], ["Ga", 0.7307, 0.7016, 0.9446], ["Ba", 0.2629, 0.8704, 0.6284], ["O", 0.7577, 0.2359, 0.5911], ["O", 0.3806, 0.682, 0.6906], ["O", 0.8819, 0.6598, 0.9498], ["O", 0.1483, 0.1964, 0.4613], ["O", 0.8947, 0.1729, 0.9472], ["O", 0.5972, 0.2599, 0.8526], ["Ga", 0.0038, 0.9483, 0.8678], ["O", 0.8251, 0.5201, 0.7067], ["O", 0.2604, 0.6284, 0.4709]]}, "definitions": "The barrier for holes is the channel's valence edge less the insulator's, and that for electrons is the insulator's conduction edge less the channel's. By our own rule, the glass's valence edge passes over one filled level for every 20 anions, which in oxides usually puts it 0.2 to 0.7 eV under the highest, and with nitrogen can put it further. Its conduction edge passes over up to as many empty levels that are spread over fewer than ten atoms.", "run_times": ["r²SCAN and HSE06 on the channel's crystal in our DFT code (8 atoms): 52 s on 16 vCPUs (AMD EPYC).", "melt, quench and vibrations of the glass with PET-MAD, 6 runs (120 atoms): 3,152 to 3,788 s each on 4 vCPUs (AMD EPYC).", "r²SCAN relaxation of the glass in our DFT code, 6 runs (120 atoms): 149 to 359 s each on 16 vCPUs (AMD EPYC, Intel Xeon).", "levels of the glass in our DFT code, once with HSE06 and twice with dielectric-dependent PBE0, 6 runs (120 atoms): 638 to 906 s each on 16 vCPUs (AMD EPYC, Intel Xeon).", "melt and quench of the insulator on the channel with PET-MAD, 10 runs (268 atoms): 581 to 1,419 s each on 16 vCPUs (AMD EPYC, Intel Xeon).", "r²SCAN relaxation of the stack in our DFT code, 10 runs (268 atoms): 473 to 859 s each on 16 vCPUs (Intel Xeon)."]}